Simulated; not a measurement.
{"formula": "Ba2VSi2O8", "space_group": "P4bm", "property": "a calculation that gave no result", "of": {"calculation": "a switching path"}, "method": {"name": "a switching path, for the crystal as relaxed in r²SCAN+U (U = 1 eV on V)", "program": "The DFT code for the ground state"}, "notes": ["The remaining notes are on the crystal's structure and ground state.", "r²SCAN+U can choose the wrong magnetic order, or give one to a crystal that really has none.", "A U can give moments to a compound with one d electron that really has none, as it does the metal SrVO₃, and VO₂, whose ions really pair."], "caution": "The crystal's structure or ground state is in some doubt; see the notes after the results.", "structure": {"cell": {"a": 8.506, "c": 5.229}, "sites": [["Ba", "4c", 0.1717, 0.6717, 0], ["V", "2a", 0, 0, 0.4609], ["Si", "4c", 0.3704, 0.8704, 0.4777], ["O", "2a", 0, 0, 0.7721], ["O", "2b", 0.5, 0, 0.3657], ["O", "4c", 0.3714, 0.8714, 0.7825], ["O", "8d", 0.0775, 0.2055, 0.3454]], "relaxed_in": "r²SCAN+U (U = 1 eV on V)", "starting_structure": "a measured one from the Crystallography Open Database"}, "ground_state": {"method": "r²SCAN+U", "program": "dft", "energy_above_hull_meV_per_atom": 0, "magnetic_order": "antiferromagnetic", "kind_of_order_is_decided_in_this_method": false}, "notes_on_the_results": {"notes": ["The reference, a non-polar structure from which the polarisation would be measured, couldn't be relaxed, or changed too far as it relaxed.", "The remaining notes are on the crystal's structure and ground state.", "The magnetic order is undecided, since the lowest states are too close to rank with confidence.", "The gap depends on the order: in r²SCAN+U and on the same k-points, another state, with a net moment of 1.0 μB per formula unit, has a gap that is 0.10 eV narrower."]}, "run_times": {"this_calculation": ["r²SCAN+U relaxation, 2 runs (26 atoms, spin-polarised): 3.0 min (24 k-points, 16 steps) and 3.5 min (112 k-points, 8 steps) on 16 vCPUs (Intel Xeon).", "r²SCAN+U single point (26 atoms, 112 k-points, spin-polarised): 29 s on 16 vCPUs (AMD EPYC).", "Together these used 1.9 vCPU-hours."]}}